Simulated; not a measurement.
{"material": "amorphous SiO₂/largely crystalline HfO₂ with an oxide layer of 50% Ce and 50% W", "family": "dipole layers between amorphous silica and largely crystalline hafnia", "design": {"dopant": "Ce", "codopant": "W", "share": 50}, "added_cations_1e14_per_cm2": {"Ce": 3.63, "W": 3.63}, "method": "Learned potentials made this structure. NEP89 quenched the two films, and PET-MAD relaxed them, and then, with every mass set to 25 u, melted the middle of the stack at 5000 K, held it at 3200 K for 4.5 ps, cooled it to 1400 K in 9 ps and then to 100 K, and relaxed it. r²SCAN at 500 eV (PAW, Γ point, dipole correction) then relaxed it for up to 12 steps, towards 0.12 eV/Å. Atoms tagged 0 stayed where the potentials put them, and those tagged 2 moved as one body. The undoped stacks' and crystalline oxides' values were calculated beforehand in the DFT code, with the same PAW files. A threshold shift is the vacuum step of a blank, which is the same stack with a layer of HfO₂, less this stack's.", "check_against_measurements": "This method missed its check: for six elements, differences between mean shifts were 0.32 V off, where 0.25 was allowed and predicting no change gives 0.44. That supports a large change's direction, and not its size. The other quantities are unchecked. No measured shift was compared for Ce. No measured shift was compared for W.", "limits": "There is no silicon channel, gate metal or fixed charge, and the layer was put at the interface by hand. The potentials have no explicit long-range electrostatics. PET-MAD's energies favour large dipoles more than r²SCAN's do, so it probably exaggerates differences between layers. The slab's free faces can set its gap. The melt's height is fixed by an assumed volume for each oxide, which the added thickness mostly repeats.", "note": "This is one small glass. Its step scatters from glass to glass by 0.6 to 1.2 V, depending on the layer, so only the mean of many is a prediction. A state's shares are as the DFT code divides it among the atoms, and another division would give other shares.", "zero_of_the_shifts": "The blank only adds HfO₂ to HfO₂, which should shift nothing, yet its vacuum step lies 0.26 ± 0.05 V from that of the stack with no layer, for an unknown cause. So the zero of these shifts is unsure by about that much, and those from the blank were mostly more negative than the measured ones.", "threshold_shift_of_all_cells_V": {"mean": -0.465, "standard_error": 0.059, "cells": 124, "mean_from_the_stack_with_no_layer": -0.196}, "r2SCAN": {"vacuum_step_hafnia_less_silica_eV": -2.189, "slab_gap_eV": 1.663, "highest_filled_state_shares": {"O": 0.93, "Si": 0.04, "Hf": 0.0, "Ce": 0.03, "W": 0.0}, "lowest_empty_state_shares": {"O": 0.05, "Si": 0.0, "Hf": 0.0, "Ce": 0.95, "W": 0.0}, "threshold_shift_V": 0.567, "largest_force_left_eV_per_angstrom": 0.066, "dopants": {"Ce": {"effective_coordination_number": 5.16, "oxygen_bond_angstrom": 2.22, "share_of_its_oxygens_on_Si": 0.25, "share_of_its_oxygens_on_Hf": 0.45}, "W": {"effective_coordination_number": 4.78, "oxygen_bond_angstrom": 1.841, "share_of_its_oxygens_on_Si": 0.0, "share_of_its_oxygens_on_Hf": 0.63}}, "Si_O_Si_bridges": 46, "oxygens_on_one_Si": 5, "O_O_bonds": 0}, "structure_from_the_learned_potentials": {"cell_angstrom": [10.5, 10.5, 30.0], "elements": "O Si O Si O O O Si Si Si Si O O O O O O O Si O O O O O O O O Si Si O O O Si Si Si Si O O O O O Si O Si Si O O Si O O O Si Si Si O O Si O O O O O O O O O O Si Si O O Si O O O O Hf O Hf O Hf O O O O O O O Hf O O O O Hf O Hf Hf Hf Hf Hf O O O O O O O O Hf Hf O O O O O O O O Hf Hf O O Hf O Hf O O Hf O Hf O Hf O O Hf O Hf O Hf Hf O Hf O O Ce O O O O O O Ce O Ce W O Ce O O O O W O W O O W O O O O O", "tags": "1110001101110111100011001101110100101100111100011110000000010000010000011221121111111212211212212211222212111121112221121222222221121121221211221111111111111111111111111111", "positions_angstrom": [[9.907, 3.374, 10.945], [7.739, 0.778, 13.201], [6.548, 2.504, 9.929], [8.991, 2.382, 6.309], [5.299, 9.043, 7.208], [9.316, 6.219, 5.223], [2.556, 0.393, 16.204], [9.584, 1.805, 11.177], [4.609, 7.704, 7.791], [2.16, 4.972, 11.323], [6.228, 2.767, 11.505], [1.922, 9.84, 9.98], [9.418, 9.768, 7.57], [3.493, 1.422, 13.193], [7.288, 5.44, 9.945], [0.344, 8.816, 12.221], [4.413, 5.166, 9.371], [3.86, 3.095, 8.096], [1.38, 1.75, 6.668], [6.755, 5.609, 5.216], [3.146, 6.251, 11.311], [4.568, 7.703, 9.419], [10.026, 8.776, 5.222], [5.055, 3.831, 5.957], [2.836, 0.268, 18.728], [8.685, 1.192, 9.967], [8.08, 2.36, 7.663], [4.499, 6.404, 10.406], [9.93, 4.999, 10.939], [4.069, 6.017, 15.124], [10.437, 7.407, 7.421], [6.414, 1.391, 12.427], [5.292, 5.45, 5.889], [2.692, 6.386, 6.24], [2.568, 0.711, 9.365], [8.342, 5.941, 8.849], [4.691, 3.158, 11.593], [9.826, 5.534, 9.426], [0.071, 2.704, 6.581], [8.96, 0.892, 5.604], [2.035, 4.341, 9.806], [3.307, 2.426, 11.955], [0.723, 5.563, 11.719], [0.57, 9.674, 10.866], [9.948, 10.167, 6.072], [8.339, 5.241, 7.408], [8.464, 3.611, 5.39], [7.478, 1.587, 8.964], [7.498, 0.944, 14.814], [0.29, 0.75, 11.202], [7.011, 4.04, 12.117], [4.161, 2.634, 6.574], [5.199, 0.071, 7.723], [8.218, 5.172, 5.789], [0.951, 0.298, 6.07], [2.693, 2.35, 5.902], [10.4, 7.28, 5.79], [2.547, 5.174, 7.333], [3.906, 0.121, 8.701], [10.109, 8.826, 9.863], [8.208, 7.57, 8.69], [5.4, 6.366, 7.256], [3.919, 6.022, 5.206], [6.625, 0.3, 8.431], [1.715, 1.569, 8.231], [2.846, 1.685, 10.604], [4.995, 1.237, 6.597], [9.597, 8.398, 8.42], [3.162, 4.442, 8.661], [3.12, 7.67, 7.134], [1.366, 6.71, 5.388], [7.133, 5.628, 11.671], [9.976, 7.92, 19.111], [1.779, 9.713, 24.79], [1.78, 6.215, 24.794], [8.206, 7.986, 15.236], [9.101, 4.537, 20.705], [1.778, 2.713, 24.79], [9.379, 8.002, 16.957], [4.959, 6.978, 17.451], [1.22, 2.935, 19.424], [7.969, 6.232, 20.782], [5.443, 9.783, 17.677], [8.144, 10.075, 20.446], [7.224, 6.57, 13.232], [4.184, 4.466, 22.781], [2.284, 5.653, 17.377], [9.434, 4.471, 22.779], [2.93, 7.964, 24.366], [0.129, 8.149, 15.135], [10.489, 9.637, 21.111], [9.438, 7.963, 22.781], [8.921, 1.736, 12.655], [2.927, 0.964, 24.363], [6.705, 0.966, 22.977], [3.823, 0.801, 20.617], [0.344, 9.713, 23.261], [5.595, 6.215, 23.265], [8.602, 1.004, 16.44], [8.885, 8.116, 20.735], [9.431, 0.97, 22.778], [1.459, 4.466, 22.976], [9.47, 9.717, 24.729], [9.468, 2.718, 24.73], [2.174, 4.828, 19.874], [9.472, 6.215, 24.736], [2.762, 2.528, 20.647], [10.261, 6.156, 17.184], [8.763, 4.755, 17.178], [0.931, 6.242, 19.025], [6.709, 4.467, 22.975], [8.062, 2.638, 20.706], [4.725, 1.766, 18.786], [0.031, 6.142, 21.012], [4.18, 0.965, 22.78], [7.031, 6.215, 24.793], [4.221, 9.716, 24.738], [7.764, 6.692, 17.492], [9.4, 1.055, 20.717], [8.176, 0.966, 24.362], [10.271, 0.371, 15.438], [4.221, 6.213, 24.734], [8.18, 7.964, 24.365], [1.464, 7.965, 22.974], [2.927, 4.463, 24.364], [7.028, 2.717, 24.792], [6.711, 7.964, 22.976], [5.591, 2.716, 23.264], [7.03, 9.714, 24.791], [6.426, 2.79, 19.437], [4.727, 1.72, 16.118], [5.592, 9.714, 23.265], [5.324, 2.747, 21.148], [2.582, 9.901, 21.002], [0.342, 2.716, 23.261], [7.331, 1.278, 18.348], [8.178, 4.466, 24.364], [1.456, 0.964, 22.974], [1.332, 9.493, 19.458], [0.344, 6.216, 23.265], [0.076, 2.867, 21.164], [3.921, 4.367, 20.722], [4.186, 7.971, 22.783], [4.218, 2.715, 24.733], [6.486, 6.665, 15.24], [5.135, 6.02, 21.062], [8.253, 9.696, 17.523], [7.057, 8.263, 19.491], [10.239, 4.326, 18.997], [8.032, 9.729, 12.846], [5.638, 10.386, 20.352], [9.147, 7.938, 13.182], [2.175, 7.734, 19.183], [6.255, 6.249, 19.215], [1.148, 9.638, 15.515], [2.354, 2.833, 17.629], [4.364, 10.496, 14.471], [7.652, 4.372, 18.887], [2.642, 8.298, 16.139], [5.07, 4.325, 19.061], [8.832, 5.85, 11.803], [6.695, 9.979, 18.845], [9.141, 2.822, 16.788], [3.4, 6.755, 16.569], [0.613, 9.31, 17.381], [2.377, 3.709, 12.315], [3.498, 1.482, 17.389], [5.286, 8.821, 14.705], [7.504, 4.885, 15.664], [5.664, 6.364, 11.486], [0.253, 1.1, 19.231], [2.142, 9.711, 14.048]]}, "structure_after_r2SCAN": {"cell_angstrom": [10.5, 10.5, 30.0], "elements": "O Si O Si O O O Si Si Si Si O O O O O O O Si O O O O O O O O Si Si O O O Si Si Si Si O O O O O Si O Si Si O O Si O O O Si Si Si O O Si O O O O O O O O O O Si Si O O Si O O O O Hf O Hf O Hf O O O O O O O Hf O O O O Hf O Hf Hf Hf Hf Hf O O O O O O O O Hf Hf O O O O O O O O Hf Hf O O Hf O Hf O O Hf O Hf O Hf O O Hf O Hf O Hf Hf O Hf O O Ce O O O O O O Ce O Ce W O Ce O O O O W O W O O W O O O O O", "tags": "1110001101110111100011001101110100101100111100011110000000010000010000011221121111111212211212212211222212111121112221121222222221121121221211221111111111111111111111111111", "positions_angstrom": [[9.919, 3.367, 10.904], [7.731, 0.795, 13.13], [6.553, 2.519, 9.904], [8.991, 2.382, 6.309], [5.299, 9.043, 7.208], [9.316, 6.219, 5.223], [2.608, 0.292, 16.077], [9.585, 1.806, 11.15], [4.609, 7.704, 7.791], [2.16, 4.963, 11.326], [6.205, 2.782, 11.468], [1.91, 9.834, 9.949], [9.418, 9.768, 7.57], [3.514, 1.408, 13.146], [7.286, 5.428, 9.931], [0.376, 8.82, 12.198], [4.407, 5.173, 9.368], [3.86, 3.095, 8.096], [1.38, 1.75, 6.668], [6.755, 5.609, 5.216], [3.142, 6.244, 11.326], [4.55, 7.712, 9.42], [10.026, 8.776, 5.222], [5.055, 3.831, 5.957], [2.904, 0.181, 18.583], [8.677, 1.178, 9.961], [8.08, 2.36, 7.663], [4.479, 6.409, 10.397], [9.942, 4.986, 10.921], [4.074, 5.889, 14.971], [10.437, 7.407, 7.421], [6.396, 1.402, 12.381], [5.292, 5.45, 5.889], [2.692, 6.386, 6.24], [2.564, 0.709, 9.349], [8.342, 5.941, 8.849], [4.667, 3.17, 11.539], [9.831, 5.56, 9.427], [0.071, 2.704, 6.581], [8.96, 0.892, 5.604], [2.04, 4.336, 9.812], [3.299, 2.428, 11.928], [0.722, 5.553, 11.714], [0.567, 9.684, 10.841], [9.948, 10.167, 6.072], [8.339, 5.241, 7.408], [8.464, 3.611, 5.39], [7.478, 1.585, 8.952], [7.497, 0.913, 14.746], [0.291, 0.751, 11.196], [6.977, 4.045, 12.11], [4.161, 2.634, 6.574], [5.199, 0.071, 7.723], [8.218, 5.172, 5.789], [0.951, 0.298, 6.07], [2.693, 2.35, 5.902], [10.4, 7.28, 5.79], [2.547, 5.174, 7.333], [3.906, 0.121, 8.701], [10.084, 8.821, 9.877], [8.208, 7.57, 8.69], [5.4, 6.366, 7.256], [3.919, 6.022, 5.206], [6.625, 0.3, 8.431], [1.715, 1.569, 8.231], [2.821, 1.678, 10.596], [4.995, 1.237, 6.597], [9.597, 8.398, 8.42], [3.162, 4.442, 8.661], [3.12, 7.67, 7.134], [1.366, 6.71, 5.388], [7.126, 5.619, 11.638], [9.995, 7.878, 18.96], [1.757, 9.688, 24.639], [1.758, 6.19, 24.644], [8.21, 8.009, 15.124], [9.099, 4.513, 20.551], [1.756, 2.687, 24.64], [9.391, 7.973, 16.819], [4.938, 6.928, 17.292], [1.225, 2.918, 19.262], [7.964, 6.198, 20.633], [5.491, 9.722, 17.538], [8.153, 10.047, 20.32], [7.22, 6.623, 13.134], [4.162, 4.44, 22.63], [2.276, 5.575, 17.237], [9.412, 4.446, 22.629], [2.908, 7.939, 24.215], [0.139, 8.116, 14.984], [10.494, 9.613, 20.96], [9.416, 7.938, 22.63], [8.915, 1.77, 12.627], [2.904, 0.938, 24.212], [6.683, 0.941, 22.826], [3.83, 0.771, 20.469], [0.322, 9.688, 23.11], [5.573, 6.19, 23.114], [8.642, 0.978, 16.333], [8.904, 8.075, 20.579], [9.409, 0.944, 22.627], [1.437, 4.44, 22.825], [9.448, 9.692, 24.578], [9.446, 2.692, 24.58], [2.175, 4.805, 19.743], [9.45, 6.19, 24.586], [2.775, 2.496, 20.461], [10.27, 6.133, 17.02], [8.778, 4.727, 17.023], [0.946, 6.214, 18.871], [6.687, 4.441, 22.824], [8.07, 2.61, 20.558], [4.745, 1.735, 18.643], [0.018, 6.128, 20.867], [4.158, 0.939, 22.63], [7.009, 6.189, 24.643], [4.199, 9.691, 24.588], [7.769, 6.671, 17.359], [9.416, 1.025, 20.561], [8.154, 0.94, 24.212], [10.289, 0.332, 15.292], [4.199, 6.187, 24.583], [8.158, 7.939, 24.214], [1.442, 7.939, 22.824], [2.905, 4.437, 24.214], [7.006, 2.692, 24.641], [6.689, 7.938, 22.826], [5.569, 2.691, 23.114], [7.008, 9.688, 24.64], [6.438, 2.769, 19.295], [4.76, 1.648, 15.985], [5.57, 9.689, 23.115], [5.329, 2.725, 20.999], [2.583, 9.885, 20.872], [0.319, 2.69, 23.111], [7.353, 1.254, 18.219], [8.156, 4.44, 24.213], [1.433, 0.939, 22.823], [1.364, 9.459, 19.319], [0.321, 6.191, 23.114], [0.085, 2.837, 21.008], [3.928, 4.34, 20.565], [4.164, 7.945, 22.633], [4.196, 2.689, 24.582], [6.468, 6.675, 15.14], [5.126, 5.995, 20.906], [8.313, 9.683, 17.424], [7.105, 8.231, 19.325], [10.25, 4.316, 18.852], [8.029, 9.757, 12.735], [5.647, 10.34, 20.206], [9.13, 7.946, 13.066], [2.19, 7.698, 19.05], [6.264, 6.225, 19.058], [1.158, 9.593, 15.375], [2.36, 2.751, 17.481], [4.372, 10.418, 14.346], [7.661, 4.347, 18.741], [2.633, 8.185, 15.941], [5.076, 4.301, 18.911], [8.831, 5.806, 11.793], [6.728, 9.953, 18.718], [9.18, 2.791, 16.686], [3.393, 6.654, 16.395], [0.646, 9.276, 17.236], [2.367, 3.7, 12.323], [3.527, 1.415, 17.249], [5.294, 8.711, 14.59], [7.525, 4.878, 15.52], [5.662, 6.368, 11.451], [0.272, 1.073, 19.073], [2.16, 9.697, 13.912]]}, "run_times": ["melt and quench of 2 cells with the learned potential PET-MAD, 64 runs (172 atoms): 3,196 to 5,453 s each on 4 vCPUs (AMD EPYC).", "r²SCAN relaxation, 128 runs (172 atoms): 432 to 8,788 s each on 16 vCPUs (AMD EPYC, Intel Xeon).", "HSE06 single point, 4 runs (172 atoms): 599 to 1,943 s each on 16 vCPUs (AMD EPYC, Intel Xeon)."]}